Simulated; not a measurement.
{"material": "amorphous Ga₀.₆Y₀.₄O₁.₅ on GaN", "family": "amorphous insulators on GaN and silicon carbide", "design": {"channel": "GaN", "host": "Ga", "guest": "Y", "share": 0.4, "nitrogen": 0}, "what": "one periodic stack of amorphous Ga₀.₆Y₀.₄O₁.₅ and GaN(0001), with two interfaces", "formula": "Ga149Y19H18N120O81", "method": "Quenched from the melt with the learned potential PET-MAD, and partly relaxed in r²SCAN with the channel's inner planes held. The barriers use this stack's line-up, HSE06 edges for the channel, and dielectric-dependent PBE0 edges for the vibrating glass. The channel is two mirrored halves, whose backs are capped with hydrogen and face each other across a gap.", "check_against_measurements": {"summary": "Barriers for holes were compared with 18 photoemission values from three groups, mostly of simple oxides on GaN. A change of insulator within one group's values was 0.63 eV off, against 1.03 eV for predicting no change, but among the metal oxides alone it was hardly better than predicting no change. Barriers for electrons failed the same check (1.6 eV off, no better than no change), and oxynitrides, the interface's own dipole and the other properties are unchecked.", "properties": {"barrier for holes": {"bar": "missed, with an error in a change of 0.63 eV, where 0.5 was allowed and predicting no change gives 1.03", "least_change_taken_as_resolved": "0.65 eV"}}, "failed": {"barrier for electrons": "an error in a change of 1.63 eV, against a bar of 0.50 and 1.60 for predicting no change"}}, "known_limit": "Against 12 measured cases on GaN and SiC, ten of this method's conduction edges were within about 0.8 eV, as often high as low. MgO's was about 3 eV too low, and that of an oxide of Al and Ti 1.5 eV too high. So a change in the barrier for electrons between insulators was no better than predicting none.", "caveats": ["By our own rule, a cell is partly crystallised if its cations' strongest Bragg peak is over half a perfect crystal's. Glassy ones have 0.15 to 0.4 of it, and some lie between.", "The hybrid's gaps of these glasses can miss those of real films by about 2 eV either way. Silica's is 9.9 eV against a measured 8.9 (Afanas'ev and Stesmans, 2000), and MgO's barriers on GaN are 2.3 eV for holes and 0.1 for electrons, against a measured 1.2 and 2.8 (Supardan and colleagues, 2019)."], "against_photoemission": "This very pair wasn't compared. In the check's Ga₂O₃ on GaN, the insulator's conduction edge over the channel's valence edge is 0.38 eV below one group's measured value, and the barrier for holes is within 0.1 eV of one group's measured value. This design may miss by another amount.", "quench_ps": 13.8, "partly_crystallised": false, "strongest_bragg_peak_of_the_cations": 0.195, "barriers_ev": {"electrons": 0.316, "holes": 1.84}, "r2scan_gap_at_one_k_point_ev": 2.28, "largest_force_left_ev_angstrom": 0.109, "structure_from_learned_potential": {"lattice_angstrom": [[9.567, 5.524, 0.0], [-9.567, 5.524, 0.0], [0.0, 0.0, 46.869]], "sites_fractional": [["Ga", 0.9949, 0.4952, 0.6006], ["Ga", 0.16, 0.8261, 0.6006], ["Ga", 0.9995, 0.0002, 0.5998], ["Ga", 0.1652, 0.3318, 0.5963], ["Ga", 0.3294, 0.6628, 0.5985], ["Ga", 0.3308, 0.161, 0.5964], ["Ga", 0.4981, 0.5009, 0.5989], ["Ga", 0.6615, 0.8327, 0.5974], ["Ga", 0.496, 0.9968, 0.5973], ["Ga", 0.6644, 0.3294, 0.5972], ["Ga", 0.8264, 0.6665, 0.6029], ["Ga", 0.8324, 0.1666, 0.5967], ["N", 0.161, 0.661, 0.5859], ["N", 0.3262, 0.9923, 0.5845], ["N", 0.1641, 0.1633, 0.5842], ["N", 0.3327, 0.4992, 0.5843], ["N", 0.4948, 0.8292, 0.5839], ["N", 0.4974, 0.3321, 0.585], ["N", 0.6656, 0.667, 0.5854], ["N", 0.8325, 0.9976, 0.5851], ["N", 0.6631, 0.1626, 0.5837], ["N", 0.8317, 0.5025, 0.5865], ["N", 0.9943, 0.8303, 0.5869], ["N", 0.9993, 0.3347, 0.5841], ["Ga", 0.1658, 0.6659, 0.544], ["Ga", 0.3319, 0.9981, 0.5431], ["Ga", 0.1659, 0.1657, 0.5429], ["Ga", 0.334, 0.5006, 0.543], ["Ga", 0.4993, 0.8326, 0.5429], ["Ga", 0.4998, 0.3335, 0.5432], ["Ga", 0.6673, 0.6665, 0.5438], ["Ga", 0.8337, 0.9995, 0.5433], ["Ga", 0.666, 0.166, 0.5426], ["Ga", 0.8341, 0.5016, 0.5443], ["Ga", 0.9988, 0.8325, 0.5446], ["Ga", 0.0, 0.3344, 0.5429], ["N", 0.0, 0.5, 0.5296], ["N", 0.1667, 0.8333, 0.5296], ["N", 0.0, 0.0, 0.5296], ["N", 0.1667, 0.3333, 0.5296], ["N", 0.3333, 0.6667, 0.5296], ["N", 0.3333, 0.1667, 0.5296], ["N", 0.5, 0.5, 0.5296], ["N", 0.6667, 0.8333, 0.5296], ["N", 0.5, 0.0, 0.5296], ["N", 0.6667, 0.3333, 0.5296], ["N", 0.8333, 0.6667, 0.5296], ["N", 0.8333, 0.1667, 0.5296], ["Ga", 0.0, 0.5, 0.4878], ["Ga", 0.1667, 0.8333, 0.4878], ["Ga", 0.0, 0.0, 0.4878], ["Ga", 0.1667, 0.3333, 0.4878], ["Ga", 0.3333, 0.6667, 0.4878], ["Ga", 0.3333, 0.1667, 0.4878], ["Ga", 0.5, 0.5, 0.4878], ["Ga", 0.6667, 0.8333, 0.4878], ["Ga", 0.5, 0.0, 0.4878], ["Ga", 0.6667, 0.3333, 0.4878], ["Ga", 0.8333, 0.6667, 0.4878], ["Ga", 0.8333, 0.1667, 0.4878], ["N", 0.1667, 0.6667, 0.4742], ["N", 0.3333, 1.0, 0.4742], ["N", 0.1667, 0.1667, 0.4742], ["N", 0.3333, 0.5, 0.4742], ["N", 0.5, 0.8333, 0.4742], ["N", 0.5, 0.3333, 0.4742], ["N", 0.6667, 0.6667, 0.4742], ["N", 0.8333, 1.0, 0.4742], ["N", 0.6667, 0.1667, 0.4742], ["N", 0.8333, 0.5, 0.4742], ["N", 0.0, 0.8333, 0.4742], ["N", 1.0, 0.3333, 0.4742], ["Ga", 0.1667, 0.6667, 0.4324], ["Ga", 0.3333, 1.0, 0.4324], ["Ga", 0.1667, 0.1667, 0.4324], ["Ga", 0.3333, 0.5, 0.4324], ["Ga", 0.5, 0.8333, 0.4324], ["Ga", 0.5, 0.3333, 0.4324], ["Ga", 0.6667, 0.6667, 0.4324], ["Ga", 0.8333, 1.0, 0.4324], ["Ga", 0.6667, 0.1667, 0.4324], ["Ga", 0.8333, 0.5, 0.4324], ["Ga", 0.0, 0.8333, 0.4324], ["Ga", 1.0, 0.3333, 0.4324], ["N", 0.0, 0.5, 0.4187], ["N", 0.1667, 0.8333, 0.4187], ["N", 0.0, 0.0, 0.4187], ["N", 0.1667, 0.3333, 0.4187], ["N", 0.3333, 0.6667, 0.4187], ["N", 0.3333, 0.1667, 0.4187], ["N", 0.5, 0.5, 0.4187], ["N", 0.6667, 0.8333, 0.4187], ["N", 0.5, 0.0, 0.4187], ["N", 0.6667, 0.3333, 0.4187], ["N", 0.8333, 0.6667, 0.4187], ["N", 0.8333, 0.1667, 0.4187], ["Ga", 0.0, 0.5, 0.377], ["Ga", 0.1667, 0.8333, 0.377], ["Ga", 0.0, 0.0, 0.377], ["Ga", 0.1667, 0.3333, 0.377], ["Ga", 0.3333, 0.6667, 0.377], ["Ga", 0.3333, 0.1667, 0.377], ["Ga", 0.5, 0.5, 0.377], ["Ga", 0.6667, 0.8333, 0.377], ["Ga", 0.5, 0.0, 0.377], ["Ga", 0.6667, 0.3333, 0.377], ["Ga", 0.8333, 0.6667, 0.377], ["Ga", 0.8333, 0.1667, 0.377], ["N", 0.1667, 0.6667, 0.3633], ["N", 0.3333, 1.0, 0.3633], ["N", 0.1667, 0.1667, 0.3633], ["N", 0.3333, 0.5, 0.3633], ["N", 0.5, 0.8333, 0.3633], ["N", 0.5, 0.3333, 0.3633], ["N", 0.6667, 0.6667, 0.3633], ["N", 0.8333, 1.0, 0.3633], ["N", 0.6667, 0.1667, 0.3633], ["N", 0.8333, 0.5, 0.3633], ["N", 0.0, 0.8333, 0.3633], ["N", 1.0, 0.3333, 0.3633], ["H", 0.3333, 1.0, 0.3416], ["H", 0.1667, 0.1667, 0.3416], ["H", 0.3333, 0.5, 0.3416], ["H", 0.5, 0.8333, 0.3416], ["H", 0.6667, 0.6667, 0.3416], ["H", 0.6667, 0.1667, 0.3416], ["H", 0.8333, 0.5, 0.3416], ["H", 0.0, 0.8333, 0.3416], ["H", 1.0, 0.3333, 0.3416], ["Ga", 0.9999, 0.4983, 0.9986], ["Ga", 0.167, 0.8313, 0.0008], ["Ga", 0.0041, 0.002, 0.0026], ["Ga", 0.1689, 0.3349, 0.9977], ["Ga", 0.3397, 0.6687, 0.9993], ["Ga", 0.3306, 0.1631, 0.0008], ["Ga", 0.5009, 0.5017, 0.9972], ["Ga", 0.6689, 0.8345, 0.0034], ["Ga", 0.5029, 0.0027, 0.9994], ["Ga", 0.6654, 0.3319, 0.9997], ["Ga", 0.8351, 0.6643, 0.0039], ["Ga", 0.8364, 0.1666, 0.9999], ["N", 0.1684, 0.6646, 0.0128], ["N", 0.3343, 0.9976, 0.0139], ["N", 0.1683, 0.1695, 0.014], ["N", 0.336, 0.5013, 0.0129], ["N", 0.5017, 0.8362, 0.0139], ["N", 0.498, 0.3334, 0.0126], ["N", 0.6651, 0.6633, 0.0144], ["N", 0.8372, 0.0008, 0.0151], ["N", 0.6688, 0.1682, 0.0138], ["N", 0.8341, 0.4958, 0.014], ["N", 0.0032, 0.8331, 0.0153], ["N", 0.0032, 0.3353, 0.0127], ["Ga", 0.1667, 0.6658, 0.0548], ["Ga", 0.3337, 0.9996, 0.0553], ["Ga", 0.1673, 0.1682, 0.0554], ["Ga", 0.3339, 0.5, 0.0545], ["Ga", 0.4994, 0.8338, 0.0555], ["Ga", 0.4998, 0.3341, 0.0546], ["Ga", 0.6653, 0.6651, 0.0558], ["Ga", 0.8341, 0.0008, 0.0561], ["Ga", 0.6669, 0.1668, 0.0551], ["Ga", 0.8336, 0.4982, 0.0555], ["Ga", 0.0011, 0.8337, 0.0563], ["Ga", 0.0009, 0.3338, 0.0545], ["N", 0.0, 0.5, 0.0691], ["N", 0.1667, 0.8333, 0.0691], ["N", 0.0, 0.0, 0.0691], ["N", 0.1667, 0.3333, 0.0691], ["N", 0.3333, 0.6667, 0.0691], ["N", 0.3333, 0.1667, 0.0691], ["N", 0.5, 0.5, 0.0691], ["N", 0.6667, 0.8333, 0.0691], ["N", 0.5, 0.0, 0.0691], ["N", 0.6667, 0.3333, 0.0691], ["N", 0.8333, 0.6667, 0.0691], ["N", 0.8333, 0.1667, 0.0691], ["Ga", 0.0, 0.5, 0.1108], ["Ga", 0.1667, 0.8333, 0.1108], ["Ga", 0.0, 0.0, 0.1108], ["Ga", 0.1667, 0.3333, 0.1108], ["Ga", 0.3333, 0.6667, 0.1108], ["Ga", 0.3333, 0.1667, 0.1108], ["Ga", 0.5, 0.5, 0.1108], ["Ga", 0.6667, 0.8333, 0.1108], ["Ga", 0.5, 0.0, 0.1108], ["Ga", 0.6667, 0.3333, 0.1108], ["Ga", 0.8333, 0.6667, 0.1108], ["Ga", 0.8333, 0.1667, 0.1108], ["N", 0.1667, 0.6667, 0.1245], ["N", 0.3333, 1.0, 0.1245], ["N", 0.1667, 0.1667, 0.1245], ["N", 0.3333, 0.5, 0.1245], ["N", 0.5, 0.8333, 0.1245], ["N", 0.5, 0.3333, 0.1245], ["N", 0.6667, 0.6667, 0.1245], ["N", 0.8333, 1.0, 0.1245], ["N", 0.6667, 0.1667, 0.1245], ["N", 0.8333, 0.5, 0.1245], ["N", 0.0, 0.8333, 0.1245], ["N", 1.0, 0.3333, 0.1245], ["Ga", 0.1667, 0.6667, 0.1662], ["Ga", 0.3333, 1.0, 0.1662], ["Ga", 0.1667, 0.1667, 0.1662], ["Ga", 0.3333, 0.5, 0.1662], ["Ga", 0.5, 0.8333, 0.1662], ["Ga", 0.5, 0.3333, 0.1662], ["Ga", 0.6667, 0.6667, 0.1662], ["Ga", 0.8333, 1.0, 0.1662], ["Ga", 0.6667, 0.1667, 0.1662], ["Ga", 0.8333, 0.5, 0.1662], ["Ga", 0.0, 0.8333, 0.1662], ["Ga", 1.0, 0.3333, 0.1662], ["N", 0.0, 0.5, 0.1799], ["N", 0.1667, 0.8333, 0.1799], ["N", 0.0, 0.0, 0.1799], ["N", 0.1667, 0.3333, 0.1799], ["N", 0.3333, 0.6667, 0.1799], ["N", 0.3333, 0.1667, 0.1799], ["N", 0.5, 0.5, 0.1799], ["N", 0.6667, 0.8333, 0.1799], ["N", 0.5, 0.0, 0.1799], ["N", 0.6667, 0.3333, 0.1799], ["N", 0.8333, 0.6667, 0.1799], ["N", 0.8333, 0.1667, 0.1799], ["Ga", 0.0, 0.5, 0.2217], ["Ga", 0.1667, 0.8333, 0.2217], ["Ga", 0.0, 0.0, 0.2217], ["Ga", 0.1667, 0.3333, 0.2217], ["Ga", 0.3333, 0.6667, 0.2217], ["Ga", 0.3333, 0.1667, 0.2217], ["Ga", 0.5, 0.5, 0.2217], ["Ga", 0.6667, 0.8333, 0.2217], ["Ga", 0.5, 0.0, 0.2217], ["Ga", 0.6667, 0.3333, 0.2217], ["Ga", 0.8333, 0.6667, 0.2217], ["Ga", 0.8333, 0.1667, 0.2217], ["N", 0.1667, 0.6667, 0.2353], ["N", 0.3333, 1.0, 0.2353], ["N", 0.1667, 0.1667, 0.2353], ["N", 0.3333, 0.5, 0.2353], ["N", 0.5, 0.8333, 0.2353], ["N", 0.5, 0.3333, 0.2353], ["N", 0.6667, 0.6667, 0.2353], ["N", 0.8333, 1.0, 0.2353], ["N", 0.6667, 0.1667, 0.2353], ["N", 0.8333, 0.5, 0.2353], ["N", 0.0, 0.8333, 0.2353], ["N", 1.0, 0.3333, 0.2353], ["H", 0.3333, 1.0, 0.2571], ["H", 0.1667, 0.1667, 0.2571], ["H", 0.3333, 0.5, 0.2571], ["H", 0.5, 0.8333, 0.2571], ["H", 0.6667, 0.6667, 0.2571], ["H", 0.6667, 0.1667, 0.2571], ["H", 0.8333, 0.5, 0.2571], ["H", 0.0, 0.8333, 0.2571], ["H", 1.0, 0.3333, 0.2571], ["Ga", 0.8404, 0.8323, 0.9523], ["Ga", 0.2291, 0.0618, 0.8801], ["O", 0.1502, 0.7538, 0.7627], ["O", 0.934, 0.9808, 0.7058], ["O", 0.4958, 0.5169, 0.9572], ["O", 0.4736, 0.1484, 0.6906], ["O", 0.8976, 0.8813, 0.8639], ["O", 0.7661, 0.1679, 0.6856], ["O", 0.3273, 0.9904, 0.9102], ["O", 0.6779, 0.7958, 0.6862], ["Ga", 0.5086, 0.8335, 0.8413], ["Ga", 0.2351, 0.3328, 0.8368], ["O", 0.6369, 0.4435, 0.8964], ["Y", 0.5508, 0.7158, 0.9275], ["O", 0.9175, 0.6294, 0.8907], ["O", 0.17, 0.8815, 0.864], ["Ga", 0.1621, 0.4021, 0.7733], ["O", 0.347, 0.6866, 0.9596], ["O", 0.1769, 0.3294, 0.6354], ["O", 0.6475, 0.938, 0.9123], ["O", 0.2356, 0.0356, 0.7607], ["Ga", 0.7712, 0.5087, 0.8669], ["O", 0.1664, 0.8236, 0.96], ["O", 0.3247, 0.5727, 0.763], ["O", 0.038, 0.5626, 0.8144], ["O", 0.5683, 0.503, 0.6921], ["O", 0.8265, 0.51, 0.7686], ["Y", 0.7641, 0.0062, 0.7795], ["O", 0.4987, 0.4272, 0.7485], ["O", 0.6862, 0.1915, 0.9121], ["O", 0.0057, 0.5284, 0.9585], ["Ga", 0.6425, 0.6454, 0.6619], ["O", 0.9785, 0.4754, 0.6412], ["O", 0.2813, 0.2457, 0.6842], ["Y", 0.9097, 0.3505, 0.7167], ["O", 0.7976, 0.4333, 0.6874], ["O", 0.8097, 0.6727, 0.6435], ["Ga", 0.7009, 0.079, 0.885], ["O", 0.5109, 0.5064, 0.6379], ["O", 0.5378, 0.573, 0.7999], ["O", 0.6552, 0.8035, 0.7522], ["O", 0.6604, 0.346, 0.9604], ["Y", 0.9386, 0.3485, 0.8333], ["O", 0.4209, 0.4386, 0.8533], ["O", 0.366, 0.5334, 0.9078], ["O", 0.4711, 0.9689, 0.6358], ["O", 0.6465, 0.8382, 0.6372], ["Y", 0.1195, 0.0896, 0.7911], ["O", 0.0101, 0.9753, 0.9631], ["O", 0.1579, 0.4292, 0.8576], ["Ga", 0.9306, 0.8032, 0.8945], ["O", 0.4107, 0.1813, 0.8653], ["O", 0.3662, 0.9658, 0.8085], ["O", 0.7495, 0.6243, 0.8392], ["Ga", 0.9502, 0.0611, 0.8541], ["O", 0.5711, 0.3014, 0.796], ["Y", 0.5827, 0.0725, 0.7143], ["Y", 0.1725, 0.4776, 0.6661], ["O", 0.1614, 0.2608, 0.7516], ["Y", 0.336, 0.3984, 0.7176], ["Ga", 0.0114, 0.58, 0.7757], ["Ga", 0.3258, 0.9418, 0.77], ["O", 0.3468, 0.2696, 0.9135], ["O", 0.3319, 0.6586, 0.6383], ["Ga", 0.2631, 0.5687, 0.8822], ["O", 0.7605, 0.2048, 0.801], ["O", 0.4389, 0.9156, 0.7467], ["O", 0.5683, 0.7321, 0.861], ["Ga", 0.7633, 0.8142, 0.7205], ["Y", 0.5044, 0.3212, 0.6635], ["O", 0.8496, 0.706, 0.7215], ["Y", 0.2775, 0.7131, 0.7205], ["Y", 0.1754, 0.785, 0.8244], ["O", 0.0111, 0.0291, 0.6401], ["O", 0.3153, 0.1319, 0.9617], ["O", 0.8454, 0.1551, 0.9618], ["Y", 0.8144, 0.513, 0.9353], ["O", 0.3199, 0.1479, 0.6362], ["O", 0.3234, 0.7438, 0.859], ["Ga", 0.8004, 0.3033, 0.6557], ["Ga", 0.3282, 0.3965, 0.9378], ["O", 0.3118, 0.2851, 0.8053], ["O", 0.5756, 0.0106, 0.8551], ["Y", 0.0585, 0.8843, 0.7335], ["Ga", 0.4575, 0.3531, 0.8825], ["Ga", 0.5039, 0.6896, 0.776], ["O", 0.1381, 0.8041, 0.6395], ["O", 0.6839, 0.8368, 0.9641], ["Ga", 0.1791, 0.1807, 0.6518], ["O", 0.7761, 0.7547, 0.9171], ["O", 0.5243, 0.0308, 0.9603], ["Ga", 0.6888, 0.0674, 0.9422], ["O", 0.4337, 0.866, 0.6878], ["O", 0.0328, 0.4416, 0.7583], ["Y", 0.5418, 0.1641, 0.8314], ["O", 0.1446, 0.1482, 0.8545], ["O", 0.8843, 0.9842, 0.817], ["O", 0.6844, 0.2752, 0.7389], ["O", 0.7532, 0.3545, 0.8499], ["Ga", 0.5691, 0.6009, 0.8385], ["O", 0.0557, 0.2854, 0.6997], ["O", 0.8392, 0.1773, 0.6352], ["O", 0.1583, 0.8389, 0.6996], ["Ga", 0.9935, 0.1408, 0.7292], ["Ga", 0.1819, 0.6674, 0.9471], ["Y", 0.496, 0.1837, 0.9323], ["Ga", 0.8786, 0.8097, 0.8274], ["Ga", 0.1682, 0.9814, 0.9442], ["O", 0.0786, 0.5616, 0.6977], ["Ga", 0.4747, 0.389, 0.786], ["O", 0.0888, 0.301, 0.8078], ["O", 0.8279, 0.136, 0.7413], ["Y", 0.695, 0.4799, 0.7255], ["Y", 0.8297, 0.0158, 0.6649], ["Y", 0.9791, 0.6548, 0.6706], ["O", 0.8394, 0.6719, 0.9647], ["Ga", 0.7248, 0.3171, 0.7767], ["O", 0.5502, 0.8334, 0.803], ["O", 0.0344, 0.8518, 0.8081], ["O", 0.8723, 0.161, 0.866], ["O", 0.6597, 0.3098, 0.636], ["Ga", 0.4799, 0.8206, 0.6528], ["O", 0.0824, 0.9691, 0.9088], ["O", 0.1985, 0.6649, 0.9072], ["O", 0.3293, 0.5699, 0.6994], ["Ga", 0.2719, 0.8346, 0.8887], ["O", 0.9533, 0.9942, 0.7601], ["O", 0.1775, 0.3362, 0.9592], ["Y", 0.313, 0.9683, 0.666]]}, "structure_after_r2scan": {"lattice_angstrom": [[9.567, 5.524, 0.0], [-9.567, 5.524, 0.0], [0.0, 0.0, 46.869]], "sites_fractional": [["Ga", 0.9946, 0.4958, 0.6005], ["Ga", 0.1594, 0.8267, 0.6003], ["Ga", 0.9987, 0.001, 0.5999], ["Ga", 0.1644, 0.3325, 0.5963], ["Ga", 0.3289, 0.6634, 0.5984], ["Ga", 0.3296, 0.1614, 0.5965], ["Ga", 0.4977, 0.5017, 0.5988], ["Ga", 0.661, 0.833, 0.5975], ["Ga", 0.4955, 0.9972, 0.5973], ["Ga", 0.6639, 0.3299, 0.5972], ["Ga", 0.8262, 0.667, 0.6025], ["Ga", 0.8315, 0.1671, 0.5968], ["N", 0.1608, 0.6616, 0.5858], ["N", 0.326, 0.9934, 0.5846], ["N", 0.1633, 0.1638, 0.5843], ["N", 0.3321, 0.4997, 0.5843], ["N", 0.4947, 0.8297, 0.584], ["N", 0.4966, 0.3323, 0.5851], ["N", 0.6652, 0.6676, 0.5853], ["N", 0.8317, 0.9983, 0.5853], ["N", 0.6624, 0.1631, 0.5837], ["N", 0.8312, 0.5027, 0.5865], ["N", 0.994, 0.8315, 0.5868], ["N", 0.9984, 0.3349, 0.5842], ["Ga", 0.1657, 0.6659, 0.5439], ["Ga", 0.3319, 0.9983, 0.5432], ["Ga", 0.1658, 0.1658, 0.5429], ["Ga", 0.3338, 0.5006, 0.543], ["Ga", 0.4992, 0.8326, 0.5429], ["Ga", 0.4997, 0.3336, 0.5433], ["Ga", 0.6674, 0.6668, 0.5437], ["Ga", 0.8336, 0.9996, 0.5434], ["Ga", 0.6659, 0.166, 0.5427], ["Ga", 0.834, 0.5017, 0.5442], ["Ga", 0.9988, 0.8328, 0.5445], ["Ga", 0.9999, 0.3345, 0.543], ["N", 0.0, 0.5, 0.5296], ["N", 0.1667, 0.8333, 0.5296], ["N", 0.0, 0.0, 0.5296], ["N", 0.1667, 0.3333, 0.5296], ["N", 0.3333, 0.6667, 0.5296], ["N", 0.3333, 0.1667, 0.5296], ["N", 0.5, 0.5, 0.5296], ["N", 0.6667, 0.8333, 0.5296], ["N", 0.5, 0.0, 0.5296], ["N", 0.6667, 0.3333, 0.5296], ["N", 0.8333, 0.6667, 0.5296], ["N", 0.8333, 0.1667, 0.5296], ["Ga", 0.0, 0.5, 0.4878], ["Ga", 0.1667, 0.8333, 0.4878], ["Ga", 0.0, 0.0, 0.4878], ["Ga", 0.1667, 0.3333, 0.4878], ["Ga", 0.3333, 0.6667, 0.4878], ["Ga", 0.3333, 0.1667, 0.4878], ["Ga", 0.5, 0.5, 0.4878], ["Ga", 0.6667, 0.8333, 0.4878], ["Ga", 0.5, 0.0, 0.4878], ["Ga", 0.6667, 0.3333, 0.4878], ["Ga", 0.8333, 0.6667, 0.4878], ["Ga", 0.8333, 0.1667, 0.4878], ["N", 0.1667, 0.6667, 0.4742], ["N", 0.3333, 1.0, 0.4742], ["N", 0.1667, 0.1667, 0.4742], ["N", 0.3333, 0.5, 0.4742], ["N", 0.5, 0.8333, 0.4742], ["N", 0.5, 0.3333, 0.4742], ["N", 0.6667, 0.6667, 0.4742], ["N", 0.8333, 1.0, 0.4742], ["N", 0.6667, 0.1667, 0.4742], ["N", 0.8333, 0.5, 0.4742], ["N", 0.0, 0.8333, 0.4742], ["N", 1.0, 0.3333, 0.4742], ["Ga", 0.1667, 0.6667, 0.4324], ["Ga", 0.3333, 1.0, 0.4324], ["Ga", 0.1667, 0.1667, 0.4324], ["Ga", 0.3333, 0.5, 0.4324], ["Ga", 0.5, 0.8333, 0.4324], ["Ga", 0.5, 0.3333, 0.4324], ["Ga", 0.6667, 0.6667, 0.4324], ["Ga", 0.8333, 1.0, 0.4324], ["Ga", 0.6667, 0.1667, 0.4324], ["Ga", 0.8333, 0.5, 0.4324], ["Ga", 0.0, 0.8333, 0.4324], ["Ga", 1.0, 0.3333, 0.4324], ["N", 0.0, 0.5, 0.4187], ["N", 0.1667, 0.8333, 0.4187], ["N", 0.0, 0.0, 0.4187], ["N", 0.1667, 0.3333, 0.4187], ["N", 0.3333, 0.6667, 0.4187], ["N", 0.3333, 0.1667, 0.4187], ["N", 0.5, 0.5, 0.4187], ["N", 0.6667, 0.8333, 0.4187], ["N", 0.5, 0.0, 0.4187], ["N", 0.6667, 0.3333, 0.4187], ["N", 0.8333, 0.6667, 0.4187], ["N", 0.8333, 0.1667, 0.4187], ["Ga", 0.0, 0.5, 0.377], ["Ga", 0.1667, 0.8333, 0.377], ["Ga", 0.0, 0.0, 0.377], ["Ga", 0.1667, 0.3333, 0.377], ["Ga", 0.3333, 0.6667, 0.377], ["Ga", 0.3333, 0.1667, 0.377], ["Ga", 0.5, 0.5, 0.377], ["Ga", 0.6667, 0.8333, 0.377], ["Ga", 0.5, 0.0, 0.377], ["Ga", 0.6667, 0.3333, 0.377], ["Ga", 0.8333, 0.6667, 0.377], ["Ga", 0.8333, 0.1667, 0.377], ["N", 0.1667, 0.6667, 0.3633], ["N", 0.3333, 1.0, 0.3633], ["N", 0.1667, 0.1667, 0.3633], ["N", 0.3333, 0.5, 0.3633], ["N", 0.5, 0.8333, 0.3633], ["N", 0.5, 0.3333, 0.3633], ["N", 0.6667, 0.6667, 0.3633], ["N", 0.8333, 1.0, 0.3633], ["N", 0.6667, 0.1667, 0.3633], ["N", 0.8333, 0.5, 0.3633], ["N", 0.0, 0.8333, 0.3633], ["N", 1.0, 0.3333, 0.3633], ["H", 0.3333, 1.0, 0.3416], ["H", 0.1667, 0.1667, 0.3416], ["H", 0.3333, 0.5, 0.3416], ["H", 0.5, 0.8333, 0.3416], ["H", 0.6667, 0.6667, 0.3416], ["H", 0.6667, 0.1667, 0.3416], ["H", 0.8333, 0.5, 0.3416], ["H", 0.0, 0.8333, 0.3416], ["H", 1.0, 0.3333, 0.3416], ["Ga", 0.0033, 0.5006, 0.9986], ["Ga", 0.1691, 0.8332, 0.0007], ["Ga", 0.0044, 0.0032, 0.0028], ["Ga", 0.1713, 0.3368, 0.9976], ["Ga", 0.3412, 0.6704, 0.9992], ["Ga", 0.3328, 0.1654, 0.0009], ["Ga", 0.5029, 0.5044, 0.997], ["Ga", 0.6698, 0.8359, 0.0032], ["Ga", 0.5048, 0.0046, 0.9994], ["Ga", 0.6675, 0.334, 0.9998], ["Ga", 0.8369, 0.6652, 0.0031], ["Ga", 0.8385, 0.1687, 1.0], ["N", 0.1705, 0.6669, 0.0128], ["N", 0.336, 0.9994, 0.0138], ["N", 0.1696, 0.1706, 0.0139], ["N", 0.3381, 0.5034, 0.0128], ["N", 0.5032, 0.8378, 0.0138], ["N", 0.5, 0.3359, 0.0124], ["N", 0.6677, 0.6652, 0.0141], ["N", 0.8379, 0.0021, 0.0151], ["N", 0.6707, 0.1701, 0.0139], ["N", 0.8369, 0.4979, 0.0137], ["N", 0.0044, 0.8341, 0.0149], ["N", 0.0058, 0.3373, 0.0127], ["Ga", 0.1671, 0.6662, 0.0549], ["Ga", 0.3341, 0.9999, 0.0554], ["Ga", 0.1674, 0.1683, 0.0555], ["Ga", 0.3341, 0.5002, 0.0545], ["Ga", 0.4995, 0.834, 0.0554], ["Ga", 0.5001, 0.3345, 0.0547], ["Ga", 0.6655, 0.6653, 0.0556], ["Ga", 0.8341, 0.0009, 0.0561], ["Ga", 0.6672, 0.1671, 0.0552], ["Ga", 0.834, 0.4987, 0.0554], ["Ga", 0.001, 0.8336, 0.0562], ["Ga", 0.0013, 0.3342, 0.0546], ["N", 0.0, 0.5, 0.0691], ["N", 0.1667, 0.8333, 0.0691], ["N", 0.0, 0.0, 0.0691], ["N", 0.1667, 0.3333, 0.0691], ["N", 0.3333, 0.6667, 0.0691], ["N", 0.3333, 0.1667, 0.0691], ["N", 0.5, 0.5, 0.0691], ["N", 0.6667, 0.8333, 0.0691], ["N", 0.5, 0.0, 0.0691], ["N", 0.6667, 0.3333, 0.0691], ["N", 0.8333, 0.6667, 0.0691], ["N", 0.8333, 0.1667, 0.0691], ["Ga", 0.0, 0.5, 0.1108], ["Ga", 0.1667, 0.8333, 0.1108], ["Ga", 0.0, 0.0, 0.1108], ["Ga", 0.1667, 0.3333, 0.1108], ["Ga", 0.3333, 0.6667, 0.1108], ["Ga", 0.3333, 0.1667, 0.1108], ["Ga", 0.5, 0.5, 0.1108], ["Ga", 0.6667, 0.8333, 0.1108], ["Ga", 0.5, 0.0, 0.1108], ["Ga", 0.6667, 0.3333, 0.1108], ["Ga", 0.8333, 0.6667, 0.1108], ["Ga", 0.8333, 0.1667, 0.1108], ["N", 0.1667, 0.6667, 0.1245], ["N", 0.3333, 1.0, 0.1245], ["N", 0.1667, 0.1667, 0.1245], ["N", 0.3333, 0.5, 0.1245], ["N", 0.5, 0.8333, 0.1245], ["N", 0.5, 0.3333, 0.1245], ["N", 0.6667, 0.6667, 0.1245], ["N", 0.8333, 1.0, 0.1245], ["N", 0.6667, 0.1667, 0.1245], ["N", 0.8333, 0.5, 0.1245], ["N", 0.0, 0.8333, 0.1245], ["N", 1.0, 0.3333, 0.1245], ["Ga", 0.1667, 0.6667, 0.1662], ["Ga", 0.3333, 1.0, 0.1662], ["Ga", 0.1667, 0.1667, 0.1662], ["Ga", 0.3333, 0.5, 0.1662], ["Ga", 0.5, 0.8333, 0.1662], ["Ga", 0.5, 0.3333, 0.1662], ["Ga", 0.6667, 0.6667, 0.1662], ["Ga", 0.8333, 1.0, 0.1662], ["Ga", 0.6667, 0.1667, 0.1662], ["Ga", 0.8333, 0.5, 0.1662], ["Ga", 0.0, 0.8333, 0.1662], ["Ga", 1.0, 0.3333, 0.1662], ["N", 0.0, 0.5, 0.1799], ["N", 0.1667, 0.8333, 0.1799], ["N", 0.0, 0.0, 0.1799], ["N", 0.1667, 0.3333, 0.1799], ["N", 0.3333, 0.6667, 0.1799], ["N", 0.3333, 0.1667, 0.1799], ["N", 0.5, 0.5, 0.1799], ["N", 0.6667, 0.8333, 0.1799], ["N", 0.5, 0.0, 0.1799], ["N", 0.6667, 0.3333, 0.1799], ["N", 0.8333, 0.6667, 0.1799], ["N", 0.8333, 0.1667, 0.1799], ["Ga", 0.0, 0.5, 0.2217], ["Ga", 0.1667, 0.8333, 0.2217], ["Ga", 0.0, 0.0, 0.2217], ["Ga", 0.1667, 0.3333, 0.2217], ["Ga", 0.3333, 0.6667, 0.2217], ["Ga", 0.3333, 0.1667, 0.2217], ["Ga", 0.5, 0.5, 0.2217], ["Ga", 0.6667, 0.8333, 0.2217], ["Ga", 0.5, 0.0, 0.2217], ["Ga", 0.6667, 0.3333, 0.2217], ["Ga", 0.8333, 0.6667, 0.2217], ["Ga", 0.8333, 0.1667, 0.2217], ["N", 0.1667, 0.6667, 0.2353], ["N", 0.3333, 1.0, 0.2353], ["N", 0.1667, 0.1667, 0.2353], ["N", 0.3333, 0.5, 0.2353], ["N", 0.5, 0.8333, 0.2353], ["N", 0.5, 0.3333, 0.2353], ["N", 0.6667, 0.6667, 0.2353], ["N", 0.8333, 1.0, 0.2353], ["N", 0.6667, 0.1667, 0.2353], ["N", 0.8333, 0.5, 0.2353], ["N", 0.0, 0.8333, 0.2353], ["N", 1.0, 0.3333, 0.2353], ["H", 0.3333, 1.0, 0.2571], ["H", 0.1667, 0.1667, 0.2571], ["H", 0.3333, 0.5, 0.2571], ["H", 0.5, 0.8333, 0.2571], ["H", 0.6667, 0.6667, 0.2571], ["H", 0.6667, 0.1667, 0.2571], ["H", 0.8333, 0.5, 0.2571], ["H", 0.0, 0.8333, 0.2571], ["H", 1.0, 0.3333, 0.2571], ["Ga", 0.839, 0.8312, 0.9522], ["Ga", 0.2398, 0.0712, 0.8802], ["O", 0.1584, 0.7625, 0.7627], ["O", 0.9367, 0.9847, 0.7059], ["O", 0.4985, 0.5228, 0.957], ["O", 0.4722, 0.1502, 0.6903], ["O", 0.911, 0.8937, 0.8641], ["O", 0.7659, 0.171, 0.6858], ["O", 0.3414, 0.0018, 0.9082], ["O", 0.6816, 0.7984, 0.6864], ["Ga", 0.5193, 0.8464, 0.8414], ["Ga", 0.2448, 0.3437, 0.8368], ["O", 0.6456, 0.4543, 0.8958], ["Y", 0.5559, 0.724, 0.9266], ["O", 0.9254, 0.6392, 0.8913], ["O", 0.1781, 0.8915, 0.8632], ["Ga", 0.1737, 0.4118, 0.7732], ["O", 0.3487, 0.6904, 0.9596], ["O", 0.1753, 0.3305, 0.6353], ["O", 0.6507, 0.9462, 0.9119], ["O", 0.2438, 0.0447, 0.7602], ["Ga", 0.7813, 0.5205, 0.8669], ["O", 0.1685, 0.8288, 0.9597], ["O", 0.3351, 0.5842, 0.7635], ["O", 0.0476, 0.573, 0.8141], ["O", 0.572, 0.5059, 0.6919], ["O", 0.8383, 0.5145, 0.7666], ["Y", 0.7752, 0.0176, 0.7797], ["O", 0.5087, 0.4375, 0.749], ["O", 0.6936, 0.2024, 0.9126], ["O", 0.0112, 0.532, 0.9582], ["Ga", 0.6449, 0.6495, 0.6614], ["O", 0.9794, 0.477, 0.641], ["O", 0.2837, 0.2536, 0.6841], ["Y", 0.9138, 0.3546, 0.7171], ["O", 0.8018, 0.4364, 0.6873], ["O", 0.8111, 0.6736, 0.6431], ["Ga", 0.7094, 0.0913, 0.8852], ["O", 0.5119, 0.5087, 0.6378], ["O", 0.5481, 0.5864, 0.8005], ["O", 0.664, 0.8148, 0.7525], ["O", 0.6641, 0.3491, 0.9605], ["Y", 0.9483, 0.3585, 0.8331], ["O", 0.43, 0.4515, 0.8535], ["O", 0.3706, 0.5407, 0.9075], ["O", 0.471, 0.969, 0.6357], ["O", 0.646, 0.8371, 0.6375], ["Y", 0.1314, 0.1009, 0.7911], ["O", 0.0076, 0.9768, 0.9631], ["O", 0.1671, 0.4418, 0.8567], ["Ga", 0.9375, 0.8124, 0.8949], ["O", 0.4189, 0.1939, 0.8643], ["O", 0.3765, 0.979, 0.8082], ["O", 0.7605, 0.6378, 0.8394], ["Ga", 0.96, 0.073, 0.8545], ["O", 0.5848, 0.3172, 0.7967], ["Y", 0.5823, 0.0759, 0.7139], ["Y", 0.174, 0.4788, 0.6664], ["O", 0.1709, 0.2707, 0.751], ["Y", 0.3457, 0.4053, 0.7179], ["Ga", 0.0217, 0.5872, 0.7754], ["Ga", 0.335, 0.9526, 0.7697], ["O", 0.3541, 0.278, 0.9133], ["O", 0.3312, 0.659, 0.6382], ["Ga", 0.2714, 0.5795, 0.8816], ["O", 0.7712, 0.2155, 0.8007], ["O", 0.4435, 0.92, 0.7465], ["O", 0.5786, 0.7452, 0.8614], ["Ga", 0.7681, 0.8198, 0.7206], ["Y", 0.5033, 0.3232, 0.6632], ["O", 0.8526, 0.7107, 0.7222], ["Y", 0.2794, 0.7148, 0.7209], ["Y", 0.1855, 0.7962, 0.8236], ["O", 0.0095, 0.0318, 0.6402], ["O", 0.3169, 0.1359, 0.9617], ["O", 0.8476, 0.1605, 0.9619], ["Y", 0.8207, 0.5099, 0.935], ["O", 0.3176, 0.1483, 0.6364], ["O", 0.3327, 0.7543, 0.8582], ["Ga", 0.8008, 0.3067, 0.6559], ["Ga", 0.332, 0.4036, 0.9375], ["O", 0.3226, 0.2976, 0.8053], ["O", 0.5857, 0.0232, 0.8551], ["Y", 0.0624, 0.8866, 0.7344], ["Ga", 0.4656, 0.3631, 0.8825], ["Ga", 0.5138, 0.7024, 0.7764], ["O", 0.1386, 0.8056, 0.6392], ["O", 0.6847, 0.8392, 0.964], ["Ga", 0.1781, 0.1829, 0.6522], ["O", 0.7804, 0.7678, 0.9161], ["O", 0.5259, 0.0337, 0.9603], ["Ga", 0.6913, 0.0726, 0.9423], ["O", 0.4334, 0.8666, 0.6877], ["O", 0.0483, 0.454, 0.7572], ["Y", 0.5527, 0.1764, 0.8315], ["O", 0.1542, 0.1606, 0.8547], ["O", 0.8954, 0.9964, 0.8172], ["O", 0.6857, 0.2771, 0.7389], ["O", 0.7649, 0.3665, 0.8501], ["Ga", 0.5794, 0.6136, 0.839], ["O", 0.0535, 0.2849, 0.6987], ["O", 0.8362, 0.1778, 0.6353], ["O", 0.1576, 0.842, 0.6995], ["Ga", 0.001, 0.1467, 0.729], ["Ga", 0.1863, 0.6743, 0.9467], ["Y", 0.4981, 0.1873, 0.9327], ["Ga", 0.8907, 0.8231, 0.8275], ["Ga", 0.1666, 0.9869, 0.9451], ["O", 0.0824, 0.566, 0.6975], ["Ga", 0.4872, 0.4033, 0.7865], ["O", 0.098, 0.3101, 0.8073], ["O", 0.8382, 0.1454, 0.7416], ["Y", 0.7004, 0.4847, 0.7251], ["Y", 0.8306, 0.0198, 0.6654], ["Y", 0.9814, 0.6577, 0.6705], ["O", 0.8395, 0.671, 0.9637], ["Ga", 0.7319, 0.3244, 0.7764], ["O", 0.5601, 0.8463, 0.8033], ["O", 0.0445, 0.8633, 0.8076], ["O", 0.8801, 0.1719, 0.8659], ["O", 0.659, 0.3114, 0.636], ["Ga", 0.4793, 0.8207, 0.6528], ["O", 0.0923, 0.9759, 0.9089], ["O", 0.2065, 0.6749, 0.9067], ["O", 0.3304, 0.5712, 0.6998], ["Ga", 0.2796, 0.8438, 0.8878], ["O", 0.9645, 0.0046, 0.7603], ["O", 0.1812, 0.3391, 0.9591], ["Y", 0.3123, 0.9685, 0.6659]]}, "definitions": "The barrier for holes is the channel's valence edge less the insulator's, and that for electrons is the insulator's conduction edge less the channel's. By our own rule, the glass's valence edge passes over one filled level for every 20 anions, which in oxides usually puts it 0.2 to 0.7 eV under the highest, and with nitrogen can put it further. Its conduction edge passes over up to as many empty levels that are spread over fewer than ten atoms.", "run_times": ["r²SCAN and HSE06 on the channel's crystal (4 atoms): 11 s on 16 vCPUs (Intel Xeon).", "melt, quench and vibrations of the glass with PET-MAD, 6 runs (110 atoms): 1,584 to 2,793 s each on 4 vCPUs (AMD EPYC).", "r²SCAN relaxation of the glass in the DFT code, 6 runs (110 atoms): 148 to 642 s each on 16 vCPUs (AMD EPYC).", "levels of the glass in the DFT code, once with HSE06 and twice with dielectric-dependent PBE0, 6 runs (110 atoms): 291 to 576 s each on 16 vCPUs (AMD EPYC).", "melt and quench of the insulator on the channel with PET-MAD, 10 runs (297 atoms): 1,192 to 2,265 s each on 16 vCPUs (AMD EPYC, Intel Xeon).", "r²SCAN relaxation of the stack in the DFT code, 10 runs (387 atoms): 355 to 868 s each on 16 vCPUs (AMD EPYC)."]}